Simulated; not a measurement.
{"formula": "K3MoH8", "space_group": "I-42m", "property": "relaxed structure and formation energy", "method": {"name": "r²SCAN", "program": "dft", "known_error": "On compounds other than oxides and halides in our tests, it missed measured formation enthalpies by 0.06 eV per atom and volumes by 1.6% on average. Its competing phases and elements may have used any of our builds. Put on one zero, their energies agreed within 0.13 meV per atom in nine of ten, but about one magnetic run in fifty ended in another state."}, "notes": ["A learned potential took the relaxation's first steps, and DFT finished it. No distortion of lower symmetry was looked for, except any that an order of spins or orbitals brings, so the crystal may be unstable against one.", "The hull is built from a list of measured and predicted phases of these elements, in the same method. Most of those were relaxed by a learned potential and then loosely by DFT, which in a few left the potential's cell as it was.", "In our tests the cohesive energies of 22 transition metals missed by 0.4 eV per atom on average, and a compound carries its elements' errors in proportion.", "The formation energy leaves out zero-point energy, which matters with so much hydrogen.", "A label such as K1 counts that element's sites, in the structure's order.", "The formation energy is relative to bcc K, bcc Mo and H₂ molecules.", "Our list of phases has no other structure of this formula, so none was compared.", "Its gap is called direct or indirect in the zone of the magnetic cell, which is twice as large as the crystal's primitive cell and folds its bands.", "r²SCAN can choose the wrong magnetic order, or give one to a crystal that really has none."], "caution": "Some of these results are doubtful; see the notes after them.", "structure": {"cell": {"a": 6.304, "c": 8.25}, "sites": [["K", "2a", 0, 0, 0], ["K", "4d", 0, 0.5, 0.25], ["Mo", "2b", 0, 0, 0.5], ["H", "8i", 0.1079, 0.1079, 0.3234], ["H", "8i", 0.1967, 0.1967, 0.5543]], "relaxed_in": "r²SCAN", "before_relaxation": {"source": "a calculated one from the Alexandria database", "space_group": "I-42m", "cell": {"a": 6.278, "c": 8.224}, "sites": [["K", "2a", 0, 0, 0], ["K", "4d", 0, 0.5, 0.25], ["Mo", "2b", 0, 0, 0.5], ["H", "8i", 0.1089, 0.1089, 0.3219], ["H", "8i", 0.1982, 0.1982, 0.5544]]}}, "values": {"formation_energy_eV_per_atom": -0.262, "energy_above_hull_meV_per_atom": 0, "cohesive_energy_eV_per_atom": 2.5, "band_gap_eV": 1.93, "gap_is_direct": false, "least_direct_gap_eV": 2.05, "density_g_per_cm3": 2.24, "volume_Å3_per_atom": 13.66, "magnetic_order": "antiferromagnetic", "kind_of_order_is_decided_in_this_method": true, "net_moment_μB_per_formula_unit": 0.0, "dimensions_of_bonding": 3, "is_polar": false, "nearest_neighbours_Å": {"Mo–H": 1.75, "K–H": 2.63}, "neighbours": {"K1": "8 H (4 at 2.74 and 4 at 2.84 Å)", "K2": "8 H (4 at 2.63 and 4 at 2.79 Å)", "Mo": "8 H (4 at 1.75 and 4 at 1.81 Å) [MoH₈ triangular dodecahedron]", "H1": "1 Mo at 1.75 Å and 3 K (2 at 2.63 and 1 at 2.84 Å)", "H2": "1 Mo at 1.81 Å and 3 K (1 at 2.74 and 2 at 2.79 Å)"}, "shortest_distances_of_other_pairs_Å": {"K–K": 3.77, "K–Mo": 3.77}, "lowest_mixture_of_other_formulas": [{"formula": "K2MoH7", "space_group": "C2/c", "share_of_atoms": 0.833, "formation_energy_eV_per_atom": -0.206, "structure_is_from": "Alexandria"}, {"formula": "KH", "space_group": "Fm-3m", "share_of_atoms": 0.167, "formation_energy_eV_per_atom": -0.292, "structure_is_from": "the Materials Project"}], "energy_above_that_mixture_meV_per_atom": -42}, "notes_on_the_results": {"notes": ["The relaxed crystal is itself among the listed phases, one from Alexandria.", "Without a U, the gap in r²SCAN of a compound with moments on an open d shell can be several times too narrow."]}, "run_times": {"relaxation_and_ground_state": ["The learned potential PET-MAD, first guess at the structure, which DFT may not use (12 atoms): 18 s on 4 vCPUs (Intel Xeon).", "r²SCAN single point, 8 runs: from 5 s (12 atoms, 75 k-points, spin-polarised) to 11 s (24 atoms, 32 k-points, spin-polarised, light settings) on 4 vCPUs (AMD EPYC), summing to 56 s.", "r²SCAN single point (24 atoms, 108 k-points, spin-polarised): 15 s on 16 vCPUs (Intel Xeon).", "r²SCAN relaxation (12 atoms, 75 k-points, spin-polarised, 6 steps): 9 s on 4 vCPUs (AMD EPYC).", "r²SCAN single point with band energies, 2 runs (24 atoms, 108 k-points, spin-polarised): 14 s (bands at 25 k-points) and 21 s (bands at 59 k-points) on 16 vCPUs (Intel Xeon).", "Together these used 19 vCPU-minutes."]}}